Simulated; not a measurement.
{"step": "SiBr3* → SiBr2* + Br*", "face": "tetragonal MoSi₂(110)", "about": "Part of a network of reactions for the thermal atomic layer deposition of MoSi2 on itself. The slab was cut from the crystal at rev-vdW-DF2's lattice (a = 3.215, c = 7.867 Å), and is 6.8 Å thick, with its lowest 50% of atoms held and Mo and Si outermost. In rev-vdW-DF2 its surface energy is 8% above that of the lowest face that was tried, (112), at chemical potentials midway between those of the film's equilibria with its two neighbouring solids. In rev-vdW-DF2's tests of this slab with Cl, CO and an adatom, a finer k-mesh than the energies' moved an energy of adsorption by up to 0.005 eV (0.2%), a wider cell (where the site was the same) by 0.007 eV (0.3%), and more held layers by 0.04 eV (2.1%), where the percentages are of those energies' mean size. The film is taken to be this form of the crystal, though it may grow in another, or be amorphous.", "method": "Plane-wave PAW DFT in our DFT code. rev-vdW-DF2 made the structures and vibrations, from starts that learned potentials proposed, and r²SCAN+rVV10, optB88-vdW and RPBE are single points on those structures. optB88-vdW is close kin to rev-vdW-DF2, so their agreement shows little, and RPBE has no dispersion, so it binds large fragments too weakly. A star marks what is adsorbed. Each fragment is alone in its cell on a clean face, where a film that grows is crowded and rough. Energies are electronic, with no zero-point energy unless they say so. The slab is Mo28Si56, with its lowest 42 atoms held, in a cell of 1.25 nm² by 25 Å, with a dipole correction. Its k-mesh is 2×2 shifted for structures and 3×3 for energies, which are extrapolated from a Gaussian smearing of 0.2 eV. Each energy had a search for lower electronic states. rev-vdW-DF2's also tested for a magnet, and the other methods have spin only where it found one. Wavenumbers are with the slab held still, so by the reduced mass the stretch of a bond to one of its atoms is too low, by up to about half where that atom is much the lighter. Reactants and products are each at their lowest found, and apart, from runs that aren't among those timed here. Atoms count as bonded within 1.22 times the sum of their covalent radii plus 0.1 Å, and hollows of different stacking aren't told apart.", "search": "The learned potential PET-MAD began 18 scans and 40 guesses with the bonds half made, and refined the lowest, which it also tried at 24 other places. Another learned potential climbed from 32 copies of the lowest tops. DFT tried 3 of the lowest paths, and a lower one may exist. Moves between sites and conformers are taken to be faster than the step. One calculator jumped between all these structures, which is the likely cause of any warning on its trajectory's energy.", "known_errors": ["Against 15 barriers of small molecules on Ru, Rh, Ir and NiAl, derived from measurements (three are those of functionals that match molecular beams, one of them RPBE), the mean absolute error was 0.41 eV (46% of the mean size) in rev-vdW-DF2, 0.50 (55%) in r²SCAN+rVV10, 0.35 (39%) in optB88-vdW and 0.16 (18%) in RPBE. On average rev-vdW-DF2 put the 7 from the gas 0.56 eV (77%) too low, the 5 splittings on the surface 0.29 eV (31%) too low and the 3 recombinations 0.28 eV (22%) too high. In rev-vdW-DF2, 29 differences between them of over 0.2 eV (0.87 on average) were 58% off, and 86% had the right sign. So rev-vdW-DF2 missed our pass mark (0.2 eV and 25%, with differences under 50% off and 85% right in sign). RPBE met it. Trends between faces are barely tested. No measured case had a halogen, a precursor or a large ligand, or was on Mo or a silicide.", "A random 162 steps were searched again on PET-MAD alone, about three times as hard and from another seed. In rev-vdW-DF2 its top was over 0.1 eV lower (about 14% of a typical barrier) in 24, and that much higher in 11. Only 10 of the lower ones were converged saddles that lead to the products, and those were at most 0.5 eV lower.", "As a test of the program alone, VASP made r²SCAN+rVV10 single points on the same structures for 1099 steps of smaller fragments without spin. Its barriers differed from our DFT code's by a mean 0.004 eV (0.6% of their mean size), and by at most 0.03."], "outcome": "The top is a saddle that was converged on DFT's forces, with a negative curvature along its mode. DFT relaxations from its two sides gave the structures before and after it. Those could stop at 0.05 eV/Å, so either may be a shelf and no true minimum.", "top_above_the_reactants_eV": {"rev-vdW-DF2": 0.12, "r²SCAN+rVV10": 0.14, "optB88-vdW": 0.1, "RPBE": 0.11, "range": "0.04 eV, 34% of their mean size (0.04 eV without RPBE)"}, "reaction_energy_eV": {"rev-vdW-DF2": -0.41, "r²SCAN+rVV10": -0.38, "optB88-vdW": -0.44, "RPBE": -0.3, "range": "0.14 eV, 37% of their mean size (0.06 eV without RPBE)", "signs": "agree"}, "rates": {"about": "By transition-state theory, at kT/h over the highest in free energy of the top and the two sides, with no tunnelling, diffusion or count of equivalent paths. Where two fragments meet, a constant is per site, and is to be multiplied by both coverages. The adsorbate's atoms vibrate harmonically on a rigid slab, with imaginary modes and those under 50 cm⁻¹ raised to that, which understates the entropy of what is loosely bound.", "°C": [200, 300, 400], "forward": {"rev-vdW-DF2_zero_point_change_to_the_top_eV": 0.0, "rev-vdW-DF2_prefactor_over_the_top_at_300_°C_per_s": "2.4e+12", "log10_rate_constant_per_s": {"rev-vdW-DF2": [11.1, 11.3, 11.5], "r²SCAN+rVV10": [10.9, 11.1, 11.3], "optB88-vdW": [11.4, 11.5, 11.7], "RPBE": [11.2, 11.4, 11.6], "range": [0.5, 0.4, 0.4], "range_without_RPBE": [0.5, 0.4, 0.4]}}, "backward": {"rev-vdW-DF2_zero_point_change_to_the_top_eV": 0.0, "rev-vdW-DF2_prefactor_over_the_top_at_300_°C_per_s": "1.6e+12", "log10_rate_constant_per_s": {"rev-vdW-DF2": [6.4, 7.4, 8.1], "r²SCAN+rVV10": [6.7, 7.6, 8.3], "optB88-vdW": [6.4, 7.4, 8.1], "RPBE": [7.8, 8.6, 9.1], "range": [1.4, 1.2, 1.0], "range_without_RPBE": [0.3, 0.2, 0.2]}}}, "in_rev-vdW-DF2": {"apart": {"SiBr3*": "Br to 1 Mo (×2); Si to 1 Mo and 1 Si", "Br*": "Br to 1 Mo", "SiBr2*": "Br to 1 Mo (×2); Si to 2 Mo and 2 Si"}, "along_the_path": {"before": {"eV_against_the_top_on_the_structures_mesh": -0.12, "parting_Si2–Br4_Å": 2.6, "bonded": "Br to 1 Mo (×2); Si to 1 Mo and 1 Si"}, "top": {"eV_against_the_top_on_the_structures_mesh": 0.0, "parting_Si2–Br4_Å": 3.87, "bonded": "Br to 1 Mo (×2); Si to 1 Mo and 1 Si"}, "after": {"eV_against_the_top_on_the_structures_mesh": -0.02, "parting_Si2–Br4_Å": 4.33, "bonded": "Br to 1 Mo (×2); Si to 1 Mo and 1 Si"}}, "at_the_top": {"bonds_to_the_slab_Å": {"Br1–Mo(s)": [2.75], "Si2–Mo(s)": [2.4], "Si2–Si(s)": [2.83], "Br4–Mo(s)": [2.58]}, "own_bonds_Å": {"Br1–Si2": 2.47, "Si2–Br3": 2.25}, "bader_charge_e": -0.72, "bader_charges_e": {"Br1": -0.5, "Si2": 0.9, "Br3": -0.61, "Br4": -0.51}, "work_function_eV": {"clean": 4.45, "with_it": 4.95}, "d_band_centre_of_the_bonded_atoms_when_clean_eV": -0.11, "largest_move_of_a_slab_atom_Å": 0.17, "wavenumbers_cm-1": "10i 36 44 49 64 89 126 131 159 167 251 448", "structure_Å": "Br1 0.00 0.00 2.53; Si2 -0.56 -2.38 2.14; Br3 -1.49 -2.76 4.15; Br4 3.27 -2.07 2.54; Mo(s) 0.19 0.91 -0.06; Si(s) -1.59 -0.99 -0.11; Mo(s) -0.64 -3.40 -0.03; Mo(s) 3.60 -2.03 -0.02"}}, "run_times": ["a search for a fragment's poses with the learned potential PET-MAD (88 atoms): 401 s on 16 vCPUs (AMD EPYC).", "a search for a step's saddles with the learned potential PET-MAD (88 atoms): 437 s on 16 vCPUs (AMD EPYC).", "rev-vdW-DF2 search for a saddle and its ends in our DFT code, with the learned potential PET-MAD choosing the steps, 2 runs (88 atoms): 297 to 512 s each on 16 vCPUs (AMD EPYC, Intel Xeon).", "rev-vdW-DF2 relaxation of a slab in our DFT code (84 atoms): 23 s on 16 vCPUs (AMD EPYC).", "rev-vdW-DF2 single point on a slab in our DFT code, with a search for lower electronic states, 3 runs (84 to 88 atoms): 23 to 414 s each on 16 vCPUs (AMD EPYC, Intel Xeon).", "r²SCAN+rVV10 single point on a slab in our DFT code, with a search for lower electronic states, 2 runs (84 to 88 atoms): 89 to 106 s each on 16 vCPUs (AMD EPYC).", "optB88-vdW single point on a slab in our DFT code, with a search for lower electronic states, 2 runs (84 to 88 atoms): 34 to 42 s each on 16 vCPUs (AMD EPYC).", "RPBE single point on a slab in our DFT code, with a search for lower electronic states, 2 runs (84 to 88 atoms): 37 to 46 s each on 16 vCPUs (AMD EPYC).", "searches for saddles and their ends with a learned potential, and not DFT (88 atoms): 11 s on one shared H100.", "rev-vdW-DF2 force constants of an adsorbate by finite differences in our DFT code (88 atoms): 319 s on 16 vCPUs (AMD EPYC)."]}